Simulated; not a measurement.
{"formula": "MnGaSn2S5", "space_group": "Cmc2_1", "property": "relaxed structure and formation energy", "method": {"name": "r²SCAN+rVV10", "program": "dft", "known_error": "On layered crystals in our tests, it missed measured formation enthalpies by 0.08 eV per atom and volumes by 1.9% on average. Its competing phases and elements may have used one too. Put on one zero, their energies agreed within 0.13 meV per atom in nine of ten, but about one magnetic run in fifty ended in another state."}, "notes": ["A learned potential took the relaxation's first steps, and DFT finished it. No distortion of lower symmetry was looked for, except any that an order of spins or orbitals brings, so the crystal may be unstable against one.", "The values with spin–orbit coupling rest on a further run, with no atom moved and the spins started along c. All the others leave it out.", "The hull is built from a list of measured and predicted phases of these elements, in the same method. Most of those were relaxed by a learned potential and then loosely by DFT, which in a few left the potential's cell as it was.", "In our tests the cohesive energies of 22 transition metals missed by 0.4 eV per atom on average, and a compound carries its elements' errors in proportion.", "A label such as Sn1 counts that element's sites, in the structure's order.", "Our list of phases has no other structure of this formula, so none was compared.", "r²SCAN+rVV10 can give a metal moments that are too large, or that the real one lacks, and can choose the wrong order."], "caution": "Some of these results are doubtful; see the notes after them.", "values": {"formation_energy_eV_per_atom": -0.681, "energy_above_hull_meV_per_atom": 59, "cohesive_energy_eV_per_atom": 3.88, "band_gap_eV": 0.0, "states_at_fermi_level_per_eV_per_atom": 0.06, "unenhanced_sommerfeld_coefficient_mJ_per_K2_per_mol_of_atoms": 0.14, "density_g_per_cm3": 4.43, "volume_Å3_per_atom": 21.77, "magnetic_order": "antiferromagnetic", "kind_of_order_is_decided_in_this_method": true, "net_moment_μB_per_formula_unit": 0.0, "formation_energy_with_spin_orbit_eV_per_atom": -0.676, "band_gap_with_spin_orbit_eV": 0.0, "states_at_fermi_level_with_spin_orbit_per_eV_per_atom": 0.06, "dimensions_of_bonding": 2, "is_polar": true, "nearest_neighbours_Å": {"Ga–S": 2.26, "Mn–S": 2.41, "Sn–S": 2.6}, "neighbours": {"Mn": "6 S (5 at 2.41 to 2.48 and 1 at 3.25 Å)", "Ga": "4 S (1 at 2.26, 2 at 2.28 and 1 at 2.30 Å) [GaS₄ tetrahedron, angles 103 to 113°]", "Sn1": "7 S (2 at 2.64 and 5 at 2.97 to 3.19 Å, the nearest two 87° apart)", "Sn2": "6 S (3 at 2.60 to 2.74 and 3 at 3.30 to 3.39 Å) [SnS₃ trigonal pyramid; 2 more S at 3.53 Å]", "S1": "2 Ga at 2.28 Å (106° apart), 2 Sn at 2.97 and 3.30 Å and 1 Mn at 3.25 Å", "S2": "2 Mn at 2.41 Å (98° apart) and 3 Sn (1 at 2.74 and 2 at 3.19 Å)", "S3": "1 Ga at 2.30 Å and 2 Mn at 2.42 Å", "S4": "1 Mn at 2.48 Å and 4 Sn (2 at 2.60 and 2 at 3.17 Å)", "S5": "1 Ga at 2.26 Å and 2 Sn at 2.64 Å"}, "shortest_distances_of_other_pairs_Å": {"Mn–Ga": 3.4, "Mn–Mn": 3.63, "Ga–Ga": 3.63, "Sn–Sn": 3.63, "Mn–Sn": 3.64}, "lowest_mixture_of_other_formulas": [{"formula": "MnGa2S4", "space_group": "I-4", "share_of_atoms": 0.389, "formation_energy_eV_per_atom": -0.915, "structure_is_from": "the Materials Project"}, {"formula": "Sn2S3", "space_group": "Pnma", "share_of_atoms": 0.278, "formation_energy_eV_per_atom": -0.523, "structure_is_from": "the Materials Project"}, {"formula": "SnS", "space_group": "Pnma", "share_of_atoms": 0.222, "formation_energy_eV_per_atom": -0.522, "structure_is_from": "the Materials Project"}, {"formula": "MnS", "space_group": "F-43m", "share_of_atoms": 0.111, "formation_energy_eV_per_atom": -1.103, "structure_is_from": "the Materials Project"}], "energy_above_that_mixture_meV_per_atom": 59}, "structure": {"cell": {"a": 3.63, "b": 18.105, "c": 11.923}, "sites": [["Mn", "4a", 0, 0.2173, 0], ["Ga", "4a", 0, 0.4354, 0.4326], ["Sn", "4a", 0, 0.104, 0.2711], ["Sn", "4a", 0, 0.1324, 0.6335], ["S", "4a", 0, 0.0399, 0.0417], ["S", "4a", 0, 0.2836, 0.6326], ["S", "4a", 0, 0.3142, 0.3744], ["S", "4a", 0, 0.3535, 0.9789], ["S", "4a", 0, 0.4983, 0.2689]], "relaxed_in": "r²SCAN+rVV10", "before_relaxation": {"source": "a calculated one from the Alexandria database", "space_group": "Cmc2_1", "cell": {"a": 3.637, "b": 18.625, "c": 12.183}, "sites": [["Mn", "4a", 0, 0.2179, 0], ["Ga", "4a", 0, 0.436, 0.4349], ["Sn", "4a", 0, 0.0991, 0.264], ["Sn", "4a", 0, 0.1335, 0.623], ["S", "4a", 0, 0.0355, 0.0422], ["S", "4a", 0, 0.2819, 0.6292], ["S", "4a", 0, 0.317, 0.3799], ["S", "4a", 0, 0.3491, 0.97], ["S", "4a", 0, 0.495, 0.2699]]}}, "notes_on_the_results": {"notes": ["The states at the Fermi level are averaged over about 0.1 eV. Its bands overlap so little that this average may be what gives it most of them, so they and the Sommerfeld coefficient are only rough.", "Through its 6 S, Mn shares a face with 1 Sn, edges with 2 Mn, 2 Ga and 2 Sn, and corners with 5 Sn. Through its 4 S, Ga shares edges with 2 Mn, and corners with 2 Ga (Ga–S–Ga 106°) and 8 Sn. Through its 7 S, Sn1 shares faces with 1 Mn and 3 Sn, an edge with 1 Sn, and corners with 4 Mn, 4 Ga and 6 Sn. Through its 6 S, Sn2 shares a face with 1 Sn, edges with 2 Mn and 3 Sn, and corners with 1 Mn, 4 Ga and 6 Sn (Sn–S–Sn 130 to 159°).", "The strongest bonds, judged by their lengths, form layers, and the shortest contact between those is Sn–S at 3.17 Å. The longer bonds between the layers would make it count as three-dimensional if all were about 0.1 Å shorter, so calling it layered says little about how firmly the layers hold.", "The formation energy is relative to antiferromagnetic δ-Mn (lower in r²SCAN+rVV10 than its usual form), α-Ga, grey Sn and orthorhombic S₈.", "The MnS in the mixture lies 13 meV per atom below its usual form, which is in space group Fm-3m (COD 9008675).", "It has no gap, as the valence and conduction bands overlap, by at least 0.09 eV.", "With spin–orbit coupling it has no gap, as the valence and conduction bands overlap by at least 0.09 eV. Without it there is none, as they overlap by at least 0.09 eV. The two overlaps come from different k-points, so a change in them needn't all be the coupling's.", "Its bands, in r²SCAN+rVV10, touch or overlap only slightly, and that functional can close a real gap."]}, "run_times": {"relaxation_and_ground_state": ["The learned potential PET-OMat, first guess at the structure, which DFT may not use (18 atoms): 13 s on 4 vCPUs (AMD EPYC).", "r²SCAN+rVV10 single point, 13 runs (spin-polarised): from 17 s (18 atoms, 40 k-points) to 2.5 min (72 atoms, 40 k-points, light settings) on 16 vCPUs (AMD EPYC), summing to 12 min.", "r²SCAN+rVV10 relaxation, 5 runs (spin-polarised): from 44 s (18 atoms, 240 k-points, 2 steps) to 5.1 min (36 atoms, 48 k-points, 10 steps) on 16 vCPUs (AMD EPYC), summing to 10 min.", "r²SCAN+rVV10 single point with band energies, 3 runs (36 atoms, 120 k-points, spin-polarised): from 81 s (bands at 10 k-points) to 4.3 min (bands at 123 k-points) on 16 vCPUs (AMD EPYC), summing to 7.5 min.", "r²SCAN+rVV10 single point with density of states (36 atoms, 36 k-points, 288-point k-mesh for the density of states, spin-polarised): 2.5 min on 16 vCPUs (AMD EPYC).", "r²SCAN+rVV10+SOC single point with density of states (36 atoms, 36 k-points, 288-point k-mesh for the density of states): 55 min on 16 vCPUs (AMD EPYC).", "r²SCAN+rVV10+SOC single point with band energies (36 atoms, 36 k-points, bands at 14 k-points): 20 min on 16 vCPUs (AMD EPYC).", "Together these used 29 vCPU-hours."]}}